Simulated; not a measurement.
{"formula": "Ga2S3", "space_group": "Imm2", "property": "point defect", "of": {"defect": "interstitial S"}, "method": {"name": "r²SCAN supercell at one k-point, searched from several starting structures in PBEsol, corrected for its size, and set against HSE06's band edges", "program": "VASP 6.6.1, with our DFT code for the band edges and the permittivity, and pydefect 0.10.1 for the correction"}, "notes": ["Charges from 0 to −2 were calculated, in a supercell of 50 atoms whose images lie 11.1 Å apart. There, at one mean-value k-point, away from Γ, VASP relaxed eleven defect structures with PBEsol, and then, with r²SCAN, the best at each charge that the defect held. A relaxation stops, often at its first step in the second functional, once it is predicted to gain under 4 meV more in the first or 8 meV in the second, and that gain is counted. One that runs out of steps may have up to 50 meV left. The size correction (after Kumagai and Oba) uses a static permittivity of 7.8 to 11.1 by axis.", "The remaining notes are on the crystal's structure and ground state.", "The gap in r²SCAN is typically 20 to 30% too narrow, by our tests."], "caution": "Some of these results are doubtful; see the notes after them.", "values": {"host_band_gap_eV": 2.58, "stable_charges": [0, -2], "further_charges_may_be_stable": true, "transition_levels": [{"charges": "0/-2", "above_valence_band_eV": 2.21, "below_conduction_band_eV": 0.37}], "formation_energy_with_fermi_level_at_valence_band_top_eV": {"0": 1.61, "-1": 4.26, "-2": 6.04}, "formation_energy_with_fermi_level_in_mid_gap_eV": 1.61, "growth_for_these_energies": {"favours_the_defect": "most", "chemical_potentials_from_elements_at_0_K_eV": {"S": 0.0}, "in_equilibrium_with": ["elemental S"]}, "opposite_growth": {"chemical_potentials_from_elements_at_0_K_eV": {"S": -0.94}, "in_equilibrium_with": ["solid GaS from the Materials Project"], "adds_to_formation_energy_eV": 0.94}, "capture_of_a_carrier": {"charge_before": -2, "captures": "hole", "zero_phonon_line_eV": 1.77, "relaxation_energy_eV": 0.89, "mean_phonon_energy_meV": null, "huang_rhys_factor": null, "classical_barrier_to_nonradiative_capture_eV": null, "emission_peak_if_radiative_eV": 0.88, "emission_width_at_300_K_eV": 0.51}}, "structure": {"cell": {"a": 3.677, "b": 11.139, "c": 5.365}, "sites": [["Ga", "4d", 0, 0.1592, 0], ["S", "2a", 0, 0, 0.2434], ["S", "4d", 0, 0.3337, 0.236]], "relaxed_in": "r²SCAN", "starting_structure": "a calculated one from the Alexandria database"}, "ground_state": {"method": "r²SCAN", "program": "our DFT code", "energy_above_hull_meV_per_atom": 0, "magnetic_order": "none"}, "notes_on_the_results": {"notes": ["Aligned by the mean electrostatic potential, HSE06's valence-band top lies 0.43 eV below r²SCAN's, and its conduction-band bottom 0.20 eV above r²SCAN's, whose gap is 1.95 eV with the supercell's settings. Unless it is said below, a deep level stays put while those edges move, so its depth changes by that edge's shift.", "The level (0/−2) takes more than one electron at once (negative U), and there the charge −1 lies 0.44 eV higher.", "At a charge of −2, it has 3 Ga at 2.25 to 2.39 Å, and one S atom has moved 1.2 Å away from it. At a charge of 0, it has 2 S at 2.32 to 2.73 Å and 2 Ga at 2.40 Å, and one S atom has moved 1.1 Å away from it.", "At a charge of −2 the defect can capture a hole from the valence-band top, which frees 1.77 eV. The atoms then rearrange, by 15.4 amu^½ Å in mass-weighted distance, and give 0.89 eV to phonons, so the emission peaks at 0.88 eV. Of that relaxation, 0.14 eV is the correction for the cell's size, mostly for the ions' polarisation beyond it. The motion and its forces are only those within the cell. An atom moves by 1.5 Å or more, so that distance is too long if a like site lies nearer. By the forces that set off that motion, the phonons' mean energy is 14 meV, and so the Huang–Rhys factor is 65. That makes the band 0.26 eV wide at half its height in the cold, and 0.51 eV at 300 K. The two states' parabolas cross 0.22 eV up, which is the classical barrier to capture without light. Any error in HSE06's gap passes into these energies. This capture is at the level (−1/−2), 1.77 eV above the valence-band top and 0.81 eV below the conduction-band bottom. That isn't among the levels above, since the state at a charge of −1 misses being stable by 0.44 eV where it comes nearest. In that state, with one unpaired electron and 43% of the atoms' spin on one Ga, it has 1 S at 2.24 Å and 2 Ga at 2.34 to 2.48 Å, and one S atom has moved 1.1 Å away from it. One pair of parabolas doesn't describe so long a move, so the phonons' energy, the Huang–Rhys factor and the barrier can't be trusted. In our tests in GaN, this method's emission peaks were 0.15 to 0.9 eV too low.", "No run was made at a positive charge, since the search stops where PBEsol shows no level of the defect's own for more holes, so such a state isn't ruled out.", "Each charge's spin was chosen at a k-point that splits degenerate levels, and in PBEsol unless another came close there, so a higher one may be the true one. Only its likeliest places were calculated, so a lower one may have been missed. Only the nearest neighbours are listed, so longer bonds may be left out. HSE06 often makes so wide a gap too narrow, by a few tenths of an eV or, in the widest, by over 2 eV, so levels may lie further from one edge or both than is given, and one just inside the true gap may be missed. The edges' error also passes into the formation energies of charged states, and of those with a shallow or localised carrier.", "Another form of this crystal is 3 meV per atom lower, so this one may be unstable to a distortion that this supercell can't hold."], "on_the_method": {"known_error": "This sort of defect wasn't checked systematically, but donors' levels deeper than 0.1 eV were 0.4 eV from measured ones on average, and anion vacancies' 0.6 eV; formation energies were 0.5 eV off for Schottky and Frenkel pairs, nearly all in halides, and a like calculation of neutral oxygen vacancies was 0.8 eV off."}}, "run_times": {"this_property": ["Our DFT code, r²SCAN single point (5 atoms, 72 k-points): 5 s on 4 vCPUs (AMD EPYC).", "Our DFT code, HSE06 single point with band energies (5 atoms, 72 k-points, bands at 2 k-points): 21 s on 16 vCPUs (AMD EPYC).", "Our DFT code, r²SCAN single point with band energies (5 atoms, 243 k-points, bands at 4 k-points): 7 s on 4 vCPUs (AMD EPYC).", "Our DFT code, r²SCAN DFPT Γ-point phonons, permittivity and Born charges with their ground state (5 atoms, 128 k-points, further k-points of its own for the field's response): 19 s on 16 vCPUs (AMD EPYC).", "pydefect, finite-size charge corrections, 18 runs: 2 to 3 s each on 4 vCPUs, summing to 47 s.", "Its runs, timed or not, include those on the perfect crystal, and any on an element, but not those behind its hull of competing phases."]}}